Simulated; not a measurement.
{"formula": "C6H11Cl13N2Zn6", "space_group": "C2", "property": "effective masses", "method": {"name": "r²SCAN+rVV10 without spin–orbit coupling or phonons, as the bare bands' conductivity masses, averaged over each edge's carriers at 300 K", "program": "The DFT code and BoltzTraP2 26.3.1", "known_error": "We have no test on bands as narrow as its holes', whose masses depend strongly on the functional, and whose real carriers often hop as small polarons, while in our tests the electrons' masses of 12 semiconductors were 8% off HSE06's."}, "notes": ["A carrier's mass is the harmonic mean over directions.", "The distance to the next band is the least at one k-point, among the states within 0.1 eV of the edge.", "A density-of-states mass gives the effective density of states at 300 K, and can lie under the conductivity mass where a band isn't parabolic.", "Values are capped at 50 mₑ. A heavier mass is only rough, and the interpolation's noise can make it far too light.", "The remaining notes are on the crystal's structure and ground state.", "The gap in r²SCAN+rVV10 is typically 20 to 30% too narrow, by our tests."], "structure": {"cell": {"a": 16.569, "b": 9.128, "c": 17.616, "beta": 108.12}, "sites": [["N", "4c", 0.0259, 0.0023, 0.2517], ["N", "4c", 0.0389, 0.209, 0.7528], ["H", "4c", -0.0025, 0.7467, 0.1682], ["H", "4c", 0.0182, 0.0676, 0.6508], ["H", "4c", 0.0564, 0.7384, 0.7597], ["H", "4c", 0.0487, 0.0167, 0.1382], ["H", "4c", 0.0306, 0.3971, 0.683], ["H", "4c", 0.0356, 0.2809, 0.8678], ["H", "4c", 0.036, 0.631, 0.252], ["H", "4c", 0.0713, 0.851, 0.3423], ["H", "4c", 0.1058, 0.4046, 0.7801], ["H", "4c", 0.1251, 0.8559, 0.2703], ["H", "4c", 0.1284, 0.2984, 0.7049], ["Zn", "4c", 0.1112, 0.4706, 0.5314], ["Zn", "4c", 0.115, 0.6504, 0.0399], ["Zn", "4c", 0.2128, 0.3299, 0.1501], ["Zn", "4c", 0.1997, 0.7933, 0.6439], ["Zn", "4c", 0.2236, 0.99, 0.0294], ["Zn", "4c", 0.2232, 0.1298, 0.5266], ["C", "4c", 0.0117, 0.0893, 0.7089], ["C", "4c", 0.0224, 0.0675, 0.1804], ["C", "4c", 0.0061, 0.7365, 0.2319], ["C", "4c", 0.0184, 0.1975, 0.8224], ["C", "4c", 0.0625, 0.858, 0.2784], ["C", "4c", 0.0784, 0.3354, 0.7283], ["Cl", "2a", 0, 0.8042, 0], ["Cl", "2b", 0, 0.3084, 0.5], ["Cl", "4c", 0.0911, 0.4755, 0.1205], ["Cl", "4c", 0.0773, 0.6501, 0.6043], ["Cl", "4c", 0.1319, 0.949, 0.5219], ["Cl", "4c", 0.1371, 0.175, 0.0324], ["Cl", "4c", 0.1347, 0.5463, 0.9303], ["Cl", "4c", 0.1364, 0.5668, 0.4229], ["Cl", "4c", 0.1898, 0.2021, 0.3963], ["Cl", "4c", 0.1829, 0.9202, 0.8991], ["Cl", "4c", 0.2223, 0.7954, 0.1117], ["Cl", "4c", 0.2214, 0.3315, 0.6039], ["Cl", "4c", 0.2483, 0.134, 0.231], ["Cl", "4c", 0.223, 0.99, 0.7242]], "relaxed_in": "r²SCAN+rVV10", "starting_structure": "a measured one from the Crystallography Open Database"}, "values": {"electron_mass_mₑ": 0.67, "electron_masses_by_direction_mₑ": {"at 2° from [101]": 0.89, "across that direction": 0.6}, "electron_density_of_states_mass_mₑ": 0.65, "effective_density_of_conduction_states_at_300_K_per_cm3": 1.3e+19, "conduction_bottom_at": "Γ", "distance_to_the_next_conduction_band_eV": 0.17, "hole_mass_mₑ": 50, "hole_masses_by_direction_mₑ": {"at 5° from a": 24, "along b": "over 50", "at 5° from the normal to the ab plane": "over 50"}, "hole_density_of_states_mass_mₑ": 11, "effective_density_of_valence_states_at_300_K_per_cm3": 9.4e+20, "valence_top_at": "Γ", "distance_to_the_next_valence_band_eV": 0.01}, "ground_state": {"method": "r²SCAN+rVV10", "program": "dft", "energy_above_hull_meV_per_atom": 89, "magnetic_order": "none"}, "notes_on_the_results": {"notes": ["Holes, whose edge lies at Γ: 23.5 mₑ at 5° from a, 75 along b and 220 at 5° from the normal to the ab plane, with a harmonic mean of 49.7. Their density-of-states mass, with all bands and valleys, is 11.2 mₑ. At the edge's own wavevector, the next band lies 0.03 eV lower. Among the states within 0.1 eV of the edge, that vertical distance falls to about 0.01 eV."]}, "run_times": {"this_property": ["r²SCAN+rVV10 single point with band energies, 6 runs (76 atoms, 15 k-points): from 15 s (bands at 5 k-points) to 7.1 min (bands at 320 k-points) on 16 vCPUs, summing to 26 min.", "BoltzTraP2, band interpolation and Boltzmann transport (76 atoms, 8 bands, 258 irreducible k-points): 5 s on 4 vCPUs (AMD EPYC).", "Together these used 6.9 vCPU-hours."]}}